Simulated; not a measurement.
{"formula": "Sc4In2O", "space_group": "I4/mmm", "property": "surface energy and work function", "of": {"face": "(1 0 1)", "terminations": ["ScO, with Sc at 0.67 Å beneath it as cut", "Sc, with In at 0.82 Å beneath it as cut"]}, "method": {"name": "r²SCAN on a slab", "program": "dft", "known_error": "In our r²SCAN tests, work functions were 0.2 eV too low on average and up to 0.7 (37 faces of 16 crystals), and five elements' mean surface energies within 21% of measurement; compounds' are untested."}, "notes": ["The surface stress is rough: in our test on one face of a metal, it went from 0.8 to 1.9 N/m with the mesh and the thickness.", "The slab's two sides differ, so its energy and stress are their means, and any pair of numbers is in the order of the terminations.", "The slab is bare and stoichiometric. A learned potential (PET-OMat) chose its cut and starting positions, from which r²SCAN relaxed it, with its middle held. A reconstruction may have been missed, and no other thickness was tried."], "caution": "The crystal's structure or ground state is in some doubt; see the notes after the results.", "values": {"mean_surface_energy_J_per_m2": 1.39, "work_function_eV": [2.51, 3.65], "mean_tensile_surface_stress_averaged_over_directions_N_per_m": 0.0, "outer_atoms_move_out_from_slab_middle_A": [{"Sc": -0.02, "O": -0.13}, {"Sc": -0.82}]}, "structure": {"cell": {"a": 4.329, "c": 15.281}, "sites": [["Sc", "4c", 0, 0.5, 0], ["Sc", "4e", 0, 0, 0.1609], ["In", "4e", 0, 0, 0.3588], ["O", "2a", 0, 0, 0]], "relaxed_in": "r²SCAN", "starting_structure": "a calculated one from the Alexandria database", "slab": {"atoms": 28, "thickness_A": 16.7, "surface_cell": {"a": 4.33, "b": 8.23, "gamma": 105.2}}}, "ground_state": {"method": "r²SCAN", "program": "dft", "energy_above_hull_meV_per_atom": 54, "magnetic_order": "none"}, "notes_on_the_results": {"notes": ["The cut breaks 17.5 Sc–In (3.06 to 3.08 Å), 17.5 Sc–Sc (3.06 to 3.28 Å) and 5.8 Sc–O (2.16 to 2.46 Å) bonds per nm², for the two new faces together.", "Another cut of this face gives 1.37 J/m².", "The remaining notes are on the crystal's structure and ground state.", "The ground state's bands, in r²SCAN, touch or overlap only slightly, and that functional can close a real gap."]}, "run_times": {"this_property": ["The learned potential PET-OMat, first guess at the structure, which DFT may not use (7 atoms): 9 s on 4 vCPUs (AMD EPYC).", "The learned potential PET-OMat, screening and relaxations of candidate slabs, 3 runs (at most 112 atoms): from 57 s (1 face) to 4.3 min (13 faces) on 16 vCPUs (AMD EPYC), summing to 6.3 min.", "r²SCAN relaxation in a fixed cell (14 atoms, 81 k-points, cell with vacuum, 5 steps): 38 s on 4 vCPUs (Intel Xeon Platinum 8488C).", "r²SCAN single point, 2 runs: 33 s (7 atoms, 1,521 k-points) and 46 s (14 atoms, 169 k-points, cell with vacuum) on 4 vCPUs (Intel Xeon).", "r²SCAN relaxation in a fixed cell, 4 runs (cell with vacuum): from 2.1 min (28 atoms, 45 k-points, 5 steps) to 3.0 min (56 atoms, 27 k-points, 6 steps) on 16 vCPUs (Intel Xeon), summing to 10 min.", "r²SCAN single point, 6 runs: from 40 s (14 atoms, 832 k-points) to 2.9 min (56 atoms, 52 k-points, cell with vacuum) on 16 vCPUs, summing to 10 min.", "r²SCAN single point, 2 runs (7 atoms): 2.9 min (1,456 k-points) and 3.1 min (1,560 k-points) on 4 vCPUs (Intel Xeon).", "Together these used 7.7 vCPU-hours.", "These runs were for 5 cuts of its faces together."]}}